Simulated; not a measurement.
{"formula": "Na9LuSi4S12", "space_group": "C2", "property": "relaxed structure and formation energy", "method": {"name": "r²SCAN", "program": "dft", "known_error": "On compounds other than oxides and halides in our tests, it missed measured formation enthalpies by 0.06 eV per atom and volumes by 1.6% on average. Its competing phases and elements may have used any of our builds. Put on one zero, their energies agreed within 0.13 meV per atom in nine of ten, but about one magnetic run in fifty ended in another state."}, "notes": ["A learned potential took the relaxation's first steps, and DFT finished it. No distortion of lower symmetry was looked for, except any that an order of spins or orbitals brings, so the crystal may be unstable against one.", "The hull is built from a list of measured and predicted phases of these elements, in the same method. Most of those were relaxed by a learned potential and then loosely by DFT, which in a few left the potential's cell as it was.", "A label such as Na1 counts that element's sites, in the structure's order.", "Our list of phases has no other structure of this formula, so none was compared.", "The gap in r²SCAN is typically 20 to 30% too narrow, by our tests."], "caution": "Some of these results are doubtful; see the notes after them.", "values": {"formation_energy_eV_per_atom": -1.337, "energy_above_hull_meV_per_atom": 0, "cohesive_energy_eV_per_atom": 3.96, "band_gap_eV": 3.2, "density_g_per_cm3": 2.65, "volume_Å3_per_atom": 21.19, "magnetic_order": "none", "dimensions_of_bonding": 3, "is_polar": true, "nearest_neighbours_Å": {"Si–S": 2.1, "Lu–S": 2.73, "Na–S": 2.75}, "neighbours": {"Na1 and Na2": "6 S at 2.86 to 2.99 Å [NaS₆ octahedron, angles 84 to 104°]", "Na3": "6 S (2 at 2.91, 2 at 3.00 and 2 at 3.04 Å) [NaS₆ octahedron, angles 85 to 100°]", "Na4, Na5 and Na6": "6 S at 2.75 to 3.12 Å [NaS₆ octahedron, uneven bonds, angles 75 to 104°]", "Lu": "6 S (2 at 2.73, 2 at 2.74 and 2 at 2.75 Å) [LuS₆ octahedron, angles 85 to 101°]", "Si1 and Si2": "3 S at 2.10 to 2.20 Å and 1 Si at 2.28 to 2.31 Å [SiS₃, with angles of 110, 112, 113 and 114°]", "S1, S2 and S3": "1 Si at 2.16 to 2.20 Å, 1 Lu at 2.73 to 2.75 Å and 4 Na at 2.82 to 3.12 Å", "S4, S5 and S6": "1 Si at 2.10 to 2.12 Å and 5 Na at 2.75 to 3.00 Å"}, "shortest_distances_of_other_pairs_Å": {"Na–Si": 3.32, "Na–Na": 3.63, "Na–Lu": 3.89, "Lu–Si": 3.98}, "lowest_mixture_of_other_formulas": [{"formula": "Na4Si2S5", "space_group": "P-1", "share_of_atoms": 0.846, "formation_energy_eV_per_atom": -1.196, "structure_is_by_analogy": true}, {"formula": "NaLuS2", "space_group": "R-3m", "share_of_atoms": 0.154, "formation_energy_eV_per_atom": -2.106, "structure_is_from": "the Materials Project"}], "energy_above_that_mixture_meV_per_atom": -1}, "structure": {"cell": {"a": 14.665, "b": 11.464, "c": 6.628, "beta": 98.59}, "sites": [["Na", "2a", 0, 0, 0], ["Na", "2a", 0, 0.3186, 0], ["Na", "2b", 0, 0.8404, 0.5], ["Na", "4c", 0.2467, 0.1677, 0.2435], ["Na", "4c", 0.249, 0.8418, 0.2546], ["Na", "4c", 0.2482, 0.9847, 0.7548], ["Lu", "2b", 0, 0.4964, 0.5], ["Si", "4c", 0.0786, 0.6643, 0.0227], ["Si", "4c", 0.0795, 0.162, 0.5335], ["S", "4c", 0.1152, 0.3269, 0.3962], ["S", "4c", 0.1153, 0.5099, 0.8653], ["S", "4c", 0.117, 0.6494, 0.3491], ["S", "4c", 0.1269, 0.0149, 0.3854], ["S", "4c", 0.1265, 0.8168, 0.8968], ["S", "4c", 0.1278, 0.1639, 0.8494]], "relaxed_in": "r²SCAN", "before_relaxation": {"source": "a guess, made by putting other elements into another crystal's structure, and relaxing or resizing it with learned potentials", "space_group": "C2", "cell": {"a": 14.662, "b": 11.471, "c": 6.633, "beta": 98.43}, "sites": [["Na", "2a", 0, 0, 0], ["Na", "2a", 0, 0.3179, 0], ["Na", "2b", 0, 0.8392, 0.5], ["Na", "4c", 0.2449, 0.1677, 0.2364], ["Na", "4c", 0.2484, 0.8422, 0.2554], ["Na", "4c", 0.2478, 0.9835, 0.7521], ["Lu", "2b", 0, 0.4958, 0.5], ["Si", "4c", 0.0785, 0.6634, 0.0227], ["Si", "4c", 0.0793, 0.1622, 0.5328], ["S", "4c", 0.1155, 0.3268, 0.3948], ["S", "4c", 0.1159, 0.5092, 0.8654], ["S", "4c", 0.1173, 0.6492, 0.3489], ["S", "4c", 0.1261, 0.0149, 0.3838], ["S", "4c", 0.1263, 0.8165, 0.8972], ["S", "4c", 0.1282, 0.1637, 0.8483]]}}, "notes_on_the_results": {"notes": ["Through its 6 S, each Na shares edges with 7 to 9 Na, 0 to 2 Lu and 0 to 2 Si, and corners with 3 to 6 Na (Na–S–Na 169 to 175°), 0 to 1 Lu and 2 to 6 Si. Through its 6 S, Lu shares edges with 9 Na, and corners with 6 Na and 6 Si. Through its 3 S, Si1 shares edges with 3 Na, and corners with 7 Na and 2 Lu. Through its 3 S, Si2 shares edges with 3 Na, and corners with 8 Na and 1 Lu.", "The formation energy is relative to bcc Na, hcp Lu (ferromagnetic in r²SCAN, unlike the real metal; the moments lower that metal by about 25 meV per Lu atom), diamond Si and orthorhombic S₈.", "The relaxed crystal is itself among the listed phases, one built by analogy with a form of Na₉SmSi₄Se₁₂.", "No moments survive from a start with parallel spins.", "Whether the band gap is direct is left open, since the calculated cell is nearly 2 copies of a smaller one, whose bands it folds together."]}, "run_times": {"relaxation_and_ground_state": ["The learned potential PET-MAD, first guess at the structure, which DFT may not use (26 atoms): 14 s on 4 vCPUs (Intel Xeon).", "r²SCAN single point, 2 runs (26 atoms): 7 s (24 k-points, spin-polarised) and 27 s (75 k-points) on 16 vCPUs.", "r²SCAN relaxation (26 atoms, 24 k-points, 6 steps): 8 s on 16 vCPUs (AMD EPYC).", "r²SCAN single point with band energies, 3 runs (26 atoms, 24 k-points): from 18 s (bands at 15 k-points) to 37 s (bands at 64 k-points) on 16 vCPUs (Intel Xeon), summing to 91 s.", "Together these used 36 vCPU-minutes."]}}